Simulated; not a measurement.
{"material": "Pd₂As on 6H-SiC(0001)", "family": "contacts to silicon carbide", "design": {"semiconductor": "6H-SiC", "face": "(0001)", "contact": "Pd2As"}, "name": "Pd₂As on 6H-SiC(0001)", "semiconductor": "6H-SiC", "semiconductor_face": "(0001)", "contact": "Pd2As", "contact_structure": "relaxed from COD 9012381", "contact_space_group": "Cmc2_1", "spin": "none, so any magnetic order is left out", "terminating_element": null, "segregated_element": null, "method": "Periodic cells of alternating semiconductor and contact, each with two interfaces and its own orientation of the contact, which takes the strain. The learned potential PET-MAD chose each cell's endings and arrangement. Our DFT code then relaxed all but the semiconductor's middle in r²SCAN (PAW, 480 eV). A barrier joins r²SCAN's Fermi level to the bulk's HSE06 band edges through the electrostatic potential in that middle, with spin–orbit coupling in the valence edge. It is the named face's, and the interface energy is the mean of that face's and the opposite one's. The interface energy is against the bulk semiconductor and the strained contact, whose strain energy is the learned potential's, at the chemical potentials given, which are in the middle of any range that is left free, and against the pure element for any added atoms. That with no reservoir has each cell at the potentials that favour it least, of those that the two crystals allow. A relaxation has settled once its forces are under 0.12 eV/Å and the next step promises under 0.03 eV, or once they are under 0.35 eV/Å and two steps have gained under 0.03 eV.", "check_against_measurements": {"summary": "This method failed its comparison with measurements on such contacts. Against 8 published barriers of cleanly laid or reacted contacts on bare 6H-SiC, it was 0.39 eV off (root mean square), and 0.18 eV too high on average. Seven more, on oxygen-covered 3C-SiC, were 0.71 eV too low. Over all 15, the difference between two contacts was 0.51 eV off, which is worse than the 0.41 eV of predicting none, and had the right sign in only 12 of 23 pairs that differ by 0.2 eV or more. Most compounds, and interface energies, are unchecked. The calculated gaps are 0.11 to 0.14 eV under the measured ones in Hara's thesis (Kyoto University). So these values are this method's, and aren't known to be a real contact's.", "properties": {}}, "notes": ["with one cell, the barrier is that of the arrangement found, and another search could give a different one", "on this polar face the barrier is rough, as the potential's slope in the semiconductor's middle is followed in a straight line to the face", "arsenic's chemical potential is against its layers as r²SCAN relaxed them, which lie much further apart than in grey arsenic", "every interface is clean and at 0 K; the search lets the outer 3 to 4 Å of each crystal mix, which for a reactive metal can take up most or all of the contact, as that may be only 11 Å thick", "the search is short and can miss the lowest arrangement, and the barriers have no image lowering or band bending", "the k-mesh is shifted to leave out the zone's centre, so states at a band's very edge aren't sampled; a negative barrier means that the Fermi level lies in the band, and its size is rough", "VASP supplied the band edges' small steps from the k-mesh to the true extrema, and the spin–orbit shift", "the search could add or remove outer atoms, so the element that meets the contact needn't be the one that usually ends this face"], "electron_barrier_eV": 1.18, "hole_barrier_eV": 1.73, "hse06_band_gap_eV": 2.91, "interface_energy_J_per_m2": 0.96, "interface_energy_with_no_reservoir_J_per_m2": 1.59, "values_are": "means over the cells", "cells_without_a_result": 0, "barrier_standard_error_eV": 0.27, "barrier_standard_error_is": "from the 0.27 eV by which such a contact's cells usually scatter", "chemical_potentials_against_the_elements_eV": {"Si": -0.36, "C": -0.36, "Pd": -0.28, "As": -0.57}, "cells": [{"contact_face": "(010)", "contact_strains_percent": [4.8, -6.4], "area_angstrom2": 65.6, "formula": "C72As27Pd61Si81", "electron_barrier_eV": 1.18, "hole_barrier_eV": 1.73, "interface_energy_J_per_m2": 0.96, "rough_electron_barrier_at_the_opposite_face_eV": 0.76, "k_mesh": [4, 4, 1], "largest_force_eV_per_angstrom": 0.074, "relaxation_settled": true, "thickest_mixed_layer_angstrom": 0.1, "contact_atoms": 88, "contact_atoms_over_3.6_angstrom_from_the_semiconductors": 69, "structure_from_the_learned_potential": {"lattice_angstrom": [[6.153, 0.0, 0.0], [0.0, 10.658, 0.0], [2.261, -5.116, 46.268]], "species": ["Pd", "Pd", "As", "Pd", "As", "As", "Pd", "Pd", "Pd", "Pd", "Pd", "Pd", "Pd", "Pd", "Pd", "Pd", "Si", "Si", "Si", "Si", "Si", "Si", "Si", "Si", "C", "C", "C", "C", "C", "C", "C", "C", "Si", "Si", "Si", "Si", "Si", "Si", "Si", "Si", "C", "C", "C", "C", "C", "C", "C", "C", "Si", "Si", "Si", "Si", "Si", "Si", "Si", "Si", "C", "C", "C", "C", "C", "C", "C", "C", "Si", "Si", "Si", "Si", "Si", "Si", "Si", "Si", "C", "C", "C", "C", "C", "C", "C", "C", "Si", "Si", "Si", "Si", "Si", "Si", "Si", "Si", "C", "C", "C", "C", "C", "C", "C", "C", "Si", "Si", "Si", "Si", "Si", "Si", "Si", "Si", "C", "C", "C", "C", "C", "C", "C", "C", "Si", "Si", "Si", "Si", "Si", "Si", "Si", "Si", "C", "C", "C", "C", "C", "C", "C", "C", "Si", "Si", "Si", "Si", "Si", "Si", "Si", "Si", "C", "C", "C", "C", "C", "C", "C", "C", "Si", "Si", "Si", "Si", "Si", "Si", "Si", "Si", "C", "C", "C", "C", "C", "C", "C", "C", "Si", "Si", "Si", "Si", "Si", "Si", "Si", "Si", "Si", "As", "Pd", "Pd", "Pd", "As", "Pd", "Pd", "As", "Pd", "Pd", "Pd", "Pd", "Pd", "Pd", "Pd", "As", "As", "As", "As", "As", "As", "Pd", "Pd", "Pd", "Pd", "Pd", "Pd", "Pd", "Pd", "Pd", "As", "As", "As", "Pd", "Pd", "Pd", "Pd", "Pd", "Pd", "As", "As", "As", "Pd", "Pd", "Pd", "Pd", "Pd", "Pd", "Pd", "Pd", "Pd", "As", "As", "As", "As", "As", "As", "Pd", "Pd", "Pd", "Pd", "Pd", "Pd", "Pd", "Pd", "Pd", "As", "As", "As", "Pd", "Pd", "Pd"], "cartesian_positions_angstrom": [[5.839, 2.789, -16.279], [5.295, 9.746, -16.314], [3.46, 8.009, -16.134], [5.825, 6.849, -15.969], [3.961, 1.154, -16.001], [4.424, 4.76, -15.708], [1.511, 0.713, -15.892], [1.968, 4.441, -15.762], [1.699, 8.05, -13.982], [4.416, 2.779, -13.842], [4.481, 8.122, -13.814], [6.137, 5.04, -13.744], [1.562, 2.614, -13.775], [0.021, 10.362, -13.733], [3.182, 0.205, -13.643], [3.128, 5.57, -13.525], [2.999, 9.014, -12.29], [1.307, 6.344, -12.261], [2.973, 3.662, -12.274], [1.367, 0.876, -12.246], [0.06, 8.543, -12.247], [4.9, 6.369, -12.222], [4.892, 1.019, -12.242], [6.106, 3.241, -12.221], [3.069, 8.882, -10.424], [3.062, 3.558, -10.412], [1.529, 6.222, -10.374], [0.007, 8.869, -10.38], [1.534, 0.882, -10.372], [6.148, 3.541, -10.37], [4.626, 0.889, -10.378], [4.635, 6.226, -10.363], [4.62, 9.766, -9.779], [3.076, 7.102, -9.777], [3.079, 1.773, -9.777], [1.525, 4.448, -9.759], [4.612, 4.444, -9.767], [1.532, 9.764, -9.753], [0.001, 1.77, -9.716], [0.008, 7.107, -9.703], [4.614, 9.766, -7.891], [3.076, 7.109, -7.889], [3.077, 1.779, -7.891], [1.535, 4.44, -7.879], [4.61, 4.439, -7.884], [1.539, 9.767, -7.876], [0.002, 1.774, -7.85], [0.002, 7.106, -7.84], [3.078, 0.0, -7.242], [3.074, 5.331, -7.241], [4.611, 7.995, -7.231], [-0.002, 10.652, -7.23], [4.612, 2.665, -7.232], [1.542, 2.665, -7.23], [-0.004, 5.326, -7.227], [1.543, 7.993, -7.225], [-0.002, -0.004, -5.345], [3.076, 0.001, -5.353], [1.54, 2.665, -5.345], [-0.003, 5.325, -5.343], [4.612, 2.665, -5.347], [3.075, 5.33, -5.352], [1.54, 7.994, -5.342], [4.611, 7.994, -5.345], [4.613, 9.769, -4.715], [1.539, 9.77, -4.716], [6.152, 1.776, -4.717], [4.612, 4.44, -4.715], [3.077, 1.776, -4.715], [1.538, 4.441, -4.715], [6.152, 7.105, -4.716], [3.076, 7.105, -4.714], [4.615, 9.77, -2.831], [1.538, 9.77, -2.831], [6.153, 1.776, -2.831], [4.615, 4.441, -2.831], [3.077, 1.776, -2.831], [1.538, 4.441, -2.831], [6.153, 7.105, -2.831], [3.077, 7.105, -2.831], [3.077, 8.882, -2.204], [6.153, 8.882, -2.204], [4.615, 0.888, -2.204], [3.077, 3.553, -2.204], [1.538, 0.888, -2.204], [6.153, 3.553, -2.204], [4.615, 6.217, -2.204], [1.538, 6.217, -2.204], [3.077, 8.882, -0.317], [6.153, 8.882, -0.317], [4.615, 0.888, -0.317], [3.077, 3.553, -0.317], [1.538, 0.888, -0.317], [6.153, 3.553, -0.317], [4.615, 6.217, -0.317], [1.538, 6.217, -0.317], [0.0, 0.0, 0.314], [3.077, 0.0, 0.314], [1.538, 2.664, 0.314], [0.0, 5.329, 0.314], [4.615, 2.664, 0.314], [3.077, 5.329, 0.314], [1.538, 7.993, 0.314], [4.615, 7.993, 0.314], [0.0, 0.0, 2.206], [3.077, 0.0, 2.206], [1.538, 2.664, 2.206], [0.0, 5.329, 2.206], [4.615, 2.664, 2.206], [3.077, 5.329, 2.206], [1.538, 7.993, 2.206], [4.615, 7.993, 2.206], [3.077, 8.882, 2.831], [6.153, 8.882, 2.831], [4.615, 0.888, 2.831], [3.077, 3.553, 2.831], [1.538, 0.888, 2.831], [6.153, 3.553, 2.831], [4.615, 6.217, 2.831], [1.538, 6.217, 2.831], [3.078, 8.89, 4.727], [6.155, 8.887, 4.728], [4.613, 0.892, 4.726], [3.076, 3.549, 4.719], [1.536, 0.889, 4.725], [6.154, 3.547, 4.72], [4.618, 6.218, 4.717], [1.541, 6.216, 4.716], [4.616, 9.781, 5.358], [1.538, 9.777, 5.36], [6.153, 1.772, 5.356], [4.616, 4.437, 5.335], [3.072, 1.774, 5.352], [1.538, 4.436, 5.336], [6.158, 7.106, 5.335], [3.079, 7.109, 5.332], [3.082, 7.11, 7.214], [1.537, 4.435, 7.222], [4.612, 4.436, 7.224], [0.012, 7.106, 7.225], [3.064, 1.774, 7.249], [0.0, 1.77, 7.255], [4.615, 9.785, 7.264], [1.538, 9.779, 7.269], [0.004, 5.322, 7.828], [4.622, 7.995, 7.829], [3.069, 5.333, 7.827], [4.607, 2.653, 7.854], [1.554, 7.995, 7.852], [1.53, 2.668, 7.886], [3.072, 0.011, 7.909], [0.004, 10.665, 7.92], [4.64, 7.996, 9.711], [3.064, 5.336, 9.707], [4.593, 2.658, 9.74], [-0.001, 5.324, 9.731], [1.571, 7.978, 9.76], [1.514, 2.683, 9.796], [3.071, 0.016, 9.844], [0.009, 0.014, 9.869], [4.602, 4.444, 10.269], [0.013, 7.096, 10.284], [4.621, 9.752, 10.414], [3.125, 7.091, 10.389], [1.54, 4.466, 10.427], [3.056, 1.82, 10.46], [6.12, 1.828, 10.479], [1.551, 9.738, 10.473], [4.167, 9.126, 12.634], [4.274, 4.375, 12.593], [1.559, 4.763, 12.738], [2.99, 2.319, 12.788], [3.588, 6.859, 12.69], [0.158, 6.914, 12.702], [5.86, 2.38, 12.798], [1.7, 8.985, 12.768], [1.305, 0.631, 13.092], [3.725, 0.103, 14.212], [5.337, 8.436, 14.636], [5.338, 5.424, 14.605], [1.702, 6.979, 14.759], [1.182, 3.291, 15.148], [0.071, 0.589, 15.221], [4.345, 2.843, 15.281], [3.093, 8.771, 15.717], [2.965, 4.996, 15.63], [2.465, 1.321, 16.014], [0.023, 10.11, 17.479], [0.009, 3.204, 17.418], [0.048, 6.708, 16.638], [4.572, 1.321, 17.605], [4.638, 5.1, 17.581], [4.595, 8.199, 17.618], [2.461, 10.11, 17.812], [2.473, 3.27, 17.71], [2.284, 6.549, 17.548], [0.757, 1.404, 19.183], [0.745, 4.932, 19.279], [0.774, 8.262, 19.208], [3.126, 1.357, 19.67], [3.111, 5.008, 19.651], [3.131, 8.311, 19.699], [4.86, 10.159, 19.819], [4.796, 3.192, 19.905], [4.893, 6.631, 20.172], [1.807, 3.086, 21.322], [1.811, 6.644, 21.444], [1.838, 10.227, 21.184], [6.262, 1.276, 21.652], [6.21, 4.804, 21.707], [6.232, 8.512, 21.62], [3.894, 1.311, 22.004], [3.847, 4.8, 22.192], [3.886, 8.6, 22.121], [5.638, 2.972, 23.496], [5.629, 6.746, 23.429], [5.592, 10.367, 23.598], [1.712, 1.292, 23.679], [1.526, 4.866, 23.786], [1.584, 8.565, 23.659], [3.252, 3.123, 24.138], [3.209, 6.683, 23.883], [3.276, 10.174, 24.344], [0.225, 1.081, 25.745], [0.126, 4.585, 25.874], [0.16, 8.089, 25.682], [4.663, 2.77, 26.161], [4.559, 6.389, 26.029], [4.852, 9.912, 26.316], [2.591, 0.92, 26.39], [2.514, 4.471, 26.435], [2.496, 8.433, 26.389], [0.776, 2.642, 27.774], [0.802, 6.436, 27.608], [0.757, 10.284, 28.141], [3.019, 3.138, 28.521], [3.155, 6.489, 28.056], [3.181, 9.938, 28.306], [4.616, 1.265, 28.551], [4.968, 4.644, 28.399], [4.993, 8.141, 28.52]]}, "structure_relaxed_in_r2scan": {"lattice_angstrom": [[6.153, 0.0, 0.0], [0.0, 10.658, 0.0], [2.258, -5.051, 46.293]], "species": ["Pd", "Pd", "As", "Pd", "As", "As", "Pd", "Pd", "Pd", "Pd", "Pd", "Pd", "Pd", "Pd", "Pd", "Pd", "Si", "Si", "Si", "Si", "Si", "Si", "Si", "Si", "C", "C", "C", "C", "C", "C", "C", "C", "Si", "Si", "Si", "Si", "Si", "Si", "Si", "Si", "C", "C", "C", "C", "C", "C", "C", "C", "Si", "Si", "Si", "Si", "Si", "Si", "Si", "Si", "C", "C", "C", "C", "C", "C", "C", "C", "Si", "Si", "Si", "Si", "Si", "Si", "Si", "Si", "C", "C", "C", "C", "C", "C", "C", "C", "Si", "Si", "Si", "Si", "Si", "Si", "Si", "Si", "C", "C", "C", "C", "C", "C", "C", "C", "Si", "Si", "Si", "Si", "Si", "Si", "Si", "Si", "C", "C", "C", "C", "C", "C", "C", "C", "Si", "Si", "Si", "Si", "Si", "Si", "Si", "Si", "C", "C", "C", "C", "C", "C", "C", "C", "Si", "Si", "Si", "Si", "Si", "Si", "Si", "Si", "C", "C", "C", "C", "C", "C", "C", "C", "Si", "Si", "Si", "Si", "Si", "Si", "Si", "Si", "C", "C", "C", "C", "C", "C", "C", "C", "Si", "Si", "Si", "Si", "Si", "Si", "Si", "Si", "Si", "As", "Pd", "Pd", "Pd", "As", "Pd", "Pd", "As", "Pd", "Pd", "Pd", "Pd", "Pd", "Pd", "Pd", "As", "As", "As", "As", "As", "As", "Pd", "Pd", "Pd", "Pd", "Pd", "Pd", "Pd", "Pd", "Pd", "As", "As", "As", "Pd", "Pd", "Pd", "Pd", "Pd", "Pd", "As", "As", "As", "Pd", "Pd", "Pd", "Pd", "Pd", "Pd", "Pd", "Pd", "Pd", "As", "As", "As", "As", "As", "As", "Pd", "Pd", "Pd", "Pd", "Pd", "Pd", "Pd", "Pd", "Pd", "As", "As", "As", "Pd", "Pd", "Pd"], "cartesian_positions_angstrom": [[5.775, 2.809, -16.273], [5.208, 9.763, -16.28], [3.392, 8.025, -16.119], [5.694, 6.829, -16.043], [3.882, 1.202, -16.007], [4.311, 4.745, -15.7], [1.453, 0.742, -15.907], [1.847, 4.588, -15.821], [1.648, 8.01, -13.944], [4.479, 2.744, -13.78], [4.477, 8.099, -13.816], [6.071, 5.085, -13.763], [1.58, 2.69, -13.848], [0.02, 10.367, -13.726], [3.146, 0.197, -13.673], [3.119, 5.534, -13.528], [3.002, 9.021, -12.31], [1.3, 6.298, -12.258], [2.991, 3.625, -12.263], [1.356, 0.944, -12.271], [0.032, 8.546, -12.253], [4.863, 6.374, -12.207], [4.866, 0.98, -12.242], [6.163, 3.279, -12.237], [3.06, 8.882, -10.434], [3.063, 3.551, -10.4], [1.519, 6.219, -10.372], [0.005, 8.859, -10.383], [1.531, 0.886, -10.386], [6.148, 3.535, -10.373], [4.63, 0.888, -10.376], [4.631, 6.223, -10.353], [4.616, 9.765, -9.789], [3.07, 7.1, -9.786], [3.076, 1.765, -9.78], [1.526, 4.445, -9.762], [4.611, 4.442, -9.77], [1.529, 9.772, -9.77], [0.003, 1.769, -9.723], [0.002, 7.104, -9.704], [4.612, 9.765, -7.892], [3.072, 7.112, -7.887], [3.077, 1.781, -7.885], [1.535, 4.439, -7.876], [4.611, 4.438, -7.879], [1.538, 9.767, -7.88], [0.001, 1.776, -7.85], [0.0, 7.105, -7.837], [3.076, 0.003, -7.251], [3.074, 5.334, -7.247], [4.609, 7.996, -7.238], [-0.003, 10.654, -7.242], [4.612, 2.666, -7.235], [1.541, 2.666, -7.234], [-0.003, 5.325, -7.232], [1.54, 7.996, -7.231], [-0.001, -0.002, -5.35], [3.078, 0.002, -5.355], [1.541, 2.667, -5.344], [-0.001, 5.329, -5.343], [4.614, 2.667, -5.344], [3.077, 5.334, -5.352], [1.542, 7.998, -5.342], [4.612, 7.997, -5.347], [4.614, 9.77, -4.718], [1.539, 9.772, -4.718], [6.154, 1.776, -4.72], [4.613, 4.442, -4.718], [3.077, 1.776, -4.718], [1.539, 4.442, -4.718], [6.153, 7.108, -4.719], [3.077, 7.107, -4.717], [4.615, 9.77, -2.831], [1.538, 9.77, -2.831], [6.153, 1.776, -2.831], [4.615, 4.441, -2.831], [3.077, 1.776, -2.831], [1.538, 4.441, -2.831], [6.153, 7.105, -2.831], [3.077, 7.105, -2.831], [3.077, 8.882, -2.204], [6.153, 8.882, -2.204], [4.615, 0.888, -2.204], [3.077, 3.553, -2.204], [1.538, 0.888, -2.204], [6.153, 3.553, -2.204], [4.615, 6.217, -2.204], [1.538, 6.217, -2.204], [3.077, 8.882, -0.317], [6.153, 8.882, -0.317], [4.615, 0.888, -0.317], [3.077, 3.553, -0.317], [1.538, 0.888, -0.317], [6.153, 3.553, -0.317], [4.615, 6.217, -0.317], [1.538, 6.217, -0.317], [0.0, 0.0, 0.314], [3.077, 0.0, 0.314], [1.538, 2.664, 0.314], [0.0, 5.329, 0.314], [4.615, 2.664, 0.314], [3.077, 5.329, 0.314], [1.538, 7.993, 0.314], [4.615, 7.993, 0.314], [0.0, 0.0, 2.206], [3.077, 0.0, 2.206], [1.538, 2.664, 2.206], [0.0, 5.329, 2.206], [4.615, 2.664, 2.206], [3.077, 5.329, 2.206], [1.538, 7.993, 2.206], [4.615, 7.993, 2.206], [3.077, 8.882, 2.831], [6.153, 8.882, 2.831], [4.615, 0.888, 2.831], [3.077, 3.553, 2.831], [1.538, 0.888, 2.831], [6.153, 3.553, 2.831], [4.615, 6.217, 2.831], [1.538, 6.217, 2.831], [3.085, 8.89, 4.721], [6.156, 8.888, 4.723], [4.619, 0.892, 4.721], [3.084, 3.549, 4.714], [1.542, 0.885, 4.72], [6.159, 3.549, 4.714], [4.623, 6.222, 4.711], [1.547, 6.214, 4.711], [4.621, 9.782, 5.362], [1.544, 9.774, 5.362], [6.16, 1.774, 5.355], [4.622, 4.443, 5.335], [3.077, 1.774, 5.353], [1.545, 4.436, 5.338], [6.165, 7.108, 5.337], [3.083, 7.112, 5.336], [3.086, 7.111, 7.214], [1.543, 4.434, 7.217], [4.624, 4.438, 7.214], [0.018, 7.106, 7.217], [3.076, 1.772, 7.243], [0.008, 1.773, 7.248], [4.624, 9.783, 7.26], [1.545, 9.781, 7.264], [0.013, 5.329, 7.839], [4.632, 7.994, 7.842], [3.077, 5.333, 7.828], [4.616, 2.66, 7.856], [1.554, 7.999, 7.866], [1.543, 2.667, 7.886], [3.083, 0.009, 7.915], [0.011, 10.666, 7.924], [4.651, 7.988, 9.72], [3.072, 5.333, 9.695], [4.605, 2.67, 9.734], [0.015, 5.326, 9.74], [1.572, 7.983, 9.763], [1.537, 2.671, 9.793], [3.087, 0.013, 9.842], [0.022, 0.013, 9.862], [4.607, 4.455, 10.278], [0.027, 7.094, 10.33], [4.634, 9.744, 10.411], [3.13, 7.086, 10.392], [1.556, 4.455, 10.412], [3.085, 1.812, 10.472], [6.133, 1.827, 10.474], [1.568, 9.74, 10.493], [4.232, 9.026, 12.624], [4.242, 4.448, 12.563], [1.575, 4.631, 12.745], [3.055, 2.281, 12.812], [3.291, 6.87, 12.714], [0.501, 6.907, 12.726], [5.788, 2.422, 12.765], [1.791, 9.141, 12.842], [1.232, 0.753, 13.067], [4.083, 0.13, 14.144], [5.385, 8.361, 14.596], [5.377, 5.512, 14.483], [1.672, 6.941, 14.962], [1.29, 3.191, 15.13], [0.411, 0.374, 15.346], [4.551, 2.899, 15.329], [3.11, 8.843, 15.526], [2.998, 4.975, 15.585], [2.698, 1.32, 15.904], [-0.073, 10.068, 17.572], [0.041, 3.09, 17.384], [0.008, 6.662, 16.736], [4.529, 1.299, 17.66], [4.646, 4.937, 17.481], [4.492, 8.205, 17.515], [2.345, 10.136, 17.66], [2.461, 3.215, 17.78], [2.265, 6.366, 17.686], [0.726, 1.387, 19.268], [0.642, 4.729, 19.348], [0.71, 8.225, 19.168], [3.069, 1.23, 19.717], [3.024, 4.873, 19.67], [3.052, 8.318, 19.569], [4.847, 10.103, 19.852], [4.69, 3.075, 19.999], [4.763, 6.547, 19.885], [1.78, 3.014, 21.469], [1.703, 6.551, 21.356], [1.724, 10.123, 21.236], [6.164, 1.217, 21.684], [6.159, 4.776, 21.75], [6.172, 8.376, 21.61], [3.826, 1.075, 22.106], [3.802, 4.873, 22.146], [3.808, 8.379, 21.922], [5.55, 2.965, 23.448], [5.577, 6.724, 23.478], [5.502, 9.969, 23.579], [1.528, 1.164, 23.691], [1.48, 4.807, 23.843], [1.643, 8.406, 23.622], [3.145, 3.005, 23.963], [3.179, 6.564, 24.024], [3.178, 10.145, 24.361], [0.073, 1.231, 25.745], [0.063, 4.73, 25.964], [0.077, 8.273, 25.626], [4.499, 2.943, 26.062], [4.548, 6.571, 26.122], [4.747, 10.064, 26.347], [2.458, 1.013, 26.36], [2.45, 4.74, 26.524], [2.402, 8.555, 26.396], [0.653, 2.782, 27.704], [0.699, 6.629, 27.788], [0.641, 10.458, 28.19], [2.856, 3.275, 28.545], [3.057, 6.661, 28.106], [3.054, 10.106, 28.288], [4.498, 1.469, 28.524], [4.837, 4.704, 28.393], [4.844, 8.311, 28.577]]}}], "notes_on_the_results": {"notes": ["the search could add or remove atoms at the chemical potentials given, as if from a reservoir, and the interface energy includes what that gained; had the two crystals been their only source, with pure elements left over, the same cells would give 1.59 J/m², or less if those elements reacted in turn"]}, "run_times": ["structure search with the learned potential PET-MAD (241 atoms): 731 s on 16 vCPUs (Intel Xeon).", "r²SCAN relaxation in our DFT code (241 atoms): 1,220 s on 16 vCPUs (Intel Xeon).", "r²SCAN single point in our DFT code (241 atoms): 1,401 s on 60 vCPUs (Intel Xeon)."]}